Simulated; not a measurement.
{"formula": "Rb2MoOF5", "space_group": "I4mm", "property": "magnetic ground state among collinear orders", "method": {"name": "r²SCAN+U (U = 2.7 eV on Mo)", "program": "dft", "known_error": "On oxides and halides with a U in our tests, it told rightly whether a magnet has a net moment or is an antiferromagnet in 158 of 184, missed measured ordered moments by 0.3 μB on average, and gave an order to 10 of 11 that really have none. Its competing phases and elements may have used any of our builds. Put on one zero, their energies agreed within 0.13 meV per atom in nine of ten, but about one magnetic run in fifty ended in another state."}, "notes": ["The moments are spins alone, and a site's is that within a sphere whose radius is about 0.4 of its atom's shortest bond. That holds only a third to three quarters of a 4d or 5d ion's spin.", "A label such as F2 counts that element's sites, in the structure's order.", "The gap in r²SCAN+U may be too narrow, but a U on Mo or W can also open a gap in a crystal that is really a metal.", "A U can give moments to a compound with one d electron that really has none, as it does the metal SrVO₃, and VO₂, whose ions really pair."], "caution": "Some of these results are doubtful; see the notes after them.", "structure": {"cell": {"a": 6.184, "c": 8.603}, "sites": [["Rb", "4b", 0, 0.5, 0], ["Mo", "2a", 0, 0, 0.239], ["O", "2a", 0, 0, 0.0411], ["F", "2a", 0, 0, 0.4727], ["F", "8c", 0.2234, 0.2234, 0.2637]], "relaxed_in": "r²SCAN+U (U = 2.7 eV on Mo)", "starting_structure": "a calculated one from the Alexandria database"}, "values": {"magnetic_order": "ferromagnetic", "kind_of_order_is_decided_in_this_method": false, "net_moment_μB_per_formula_unit": 1.0, "magnetisation_T": 0.071, "site_moments_μB": {"Mo": 0.45, "O": -0.08, "F2": 0.03}, "list_of_orders": [{"order": "spins opposed in half of the Mo–Mo pairs at 6.13 Å and all at 6.18 Å", "energy_meV_per_magnetic_atom": -0.1}, {"order": "spins opposed in half of the Mo–Mo pairs at 6.13 Å and half at 6.18 Å", "energy_meV_per_magnetic_atom": -0.1}, {"order": "parallel spins", "energy_meV_per_magnetic_atom": 0}, {"order": "spins opposed in all of the Mo–Mo pairs at 6.13 Å and none at 6.18 Å", "energy_meV_per_magnetic_atom": 0.0}]}, "ground_state": {"method": "r²SCAN+U", "program": "dft", "energy_above_hull_meV_per_atom": 4}, "notes_on_the_results": {"notes": ["By their coarse meshes of k-points, the list's energies can be several meV off.", "The lowest orders that were compared lie within 1 meV per magnetic atom of each other, so in this method the crystal would order only below about 10 K, if at all, unless other pairs of spins couple more strongly.", "The magnetic order is undecided, since the lowest states are too close to rank with confidence. One of them has opposed spins and no net moment, and the values are for another.", "No state is clearly lower than this one, of those found from five collinear starts. The list's distances and energies, per Mo, are from rougher runs with fewer k-points, on the structure relaxed from parallel spins. With the full k-points, and relaxed only where that promised a gain, the best other state lies 0.1 meV per Mo lower. That is so slight that parallel spins are shown by convention. The gap depends on the order: in r²SCAN+U and on the same k-points, another state, with opposed spins and no net moment, has a gap that is 0.09 eV wider. The list leaves out the state without moments, which lies at +921.", "The electrons with a U may settle in several states, and this is the lowest that a search found in this cell."]}}